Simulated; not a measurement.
{"material": "MoNi₃ on AlN(10-10)", "family": "contacts to nitride semiconductors", "design": {"semiconductor": "AlN", "face": "(10-10)", "contact": "MoNi3"}, "name": "MoNi₃ on AlN(10-10)", "semiconductor": "AlN", "semiconductor_face": "(10-10)", "contact": "MoNi3", "contact_structure": "relaxed from COD 1522820", "contact_space_group": "Pmmn", "spin": "none, so any magnetic order is left out", "terminating_element": null, "segregated_element": null, "method": "Periodic cells of alternating semiconductor and contact, each with two interfaces and its own orientation of the contact, which takes the strain. The learned potential PET-MAD chose each cell's endings and arrangement. Our DFT code then relaxed all but the semiconductor's middle in r²SCAN (PAW, 480 eV). A barrier joins r²SCAN's Fermi level to the bulk's HSE06 band edges through the electrostatic potential in that middle, with spin–orbit coupling in the valence edge. It and the interface energy are means of the cell's two interfaces. The interface energy is against the bulk semiconductor and the strained contact, whose strain energy is the learned potential's, at the chemical potentials given, which are in the middle of any range that is left free, and against the pure element for any added atoms. That with no reservoir has each cell at the potentials that favour it least, of those that the two crystals allow. A relaxation has settled once its forces are under 0.12 eV/Å and the next step promises under 0.03 eV, or once they are under 0.35 eV/Å and two steps have gained under 0.03 eV.", "check_against_measurements": {"summary": "This method failed its comparison with measurements on such contacts. Against published electron barriers of 13 contacts on GaN and AlN, it was 1.16 eV off (root mean square), though studies of n-type and p-type layers differ by more than that among themselves. Within one study, the difference between two contacts was 1.00 eV off, which is worse than the 0.42 eV of predicting none. AlGaN₂, BN, most compounds and interface energies are unchecked. That comparison came before the search was made to favour stoichiometric faces, and a rerun of most of its cases was still worse than predicting none. The calculated gaps of GaN and AlN are 3.15 and 5.61 eV, against a measured 3.43 (Liu et al., MRS Proceedings) and 6.02 (Physical Review B 82, 075208, 2010). So these values are this method's, and aren't known to be a real contact's.", "properties": {}}, "notes": ["every interface is clean and at 0 K; the search lets the outer 3 to 4 Å of each crystal mix, which for a reactive metal can take up most or all of the contact, as that may be only 11 Å thick", "the search is short and can miss the lowest arrangement, and the barriers have no image lowering or band bending", "the k-mesh is shifted to leave out the zone's centre, so states at a band's very edge aren't sampled; a negative barrier means that the Fermi level lies in the band, and its size is rough", "VASP supplied the band edges' small steps from the k-mesh to the true extrema, and the spin–orbit shift", "in choosing the cells, any more or less N than a stoichiometric face has was priced at whichever end of the semiconductor's range of chemical potentials favours it least"], "electron_barrier_eV": 2.87, "hole_barrier_eV": 2.74, "hse06_band_gap_eV": 5.61, "interface_energy_J_per_m2": 2.49, "interface_energy_with_no_reservoir_J_per_m2": 2.5, "values_are": "means over the cells", "cells_without_a_result": 0, "barrier_standard_error_eV": 0.16, "barrier_standard_error_is": "from the 0.27 eV by which such a contact's cells usually scatter", "chemical_potentials_against_the_elements_eV": {"Al": -1.63, "N": -1.63, "Mo": -0.11, "Ni": -0.04}, "cells": [{"contact_face": "(001)", "contact_strains_percent": [0.0, -1.4], "area_angstrom2": 61.8, "formula": "Al72Mo18N72Ni54", "electron_barrier_eV": 2.92, "hole_barrier_eV": 2.68, "interface_energy_J_per_m2": 2.45, "k_mesh": [6, 2, 1], "largest_force_eV_per_angstrom": 0.095, "relaxation_settled": true, "thickest_mixed_layer_angstrom": 0.0, "contact_atoms": 72, "contact_atoms_over_3.6_angstrom_from_the_semiconductors": 48, "structure_from_the_learned_potential": {"lattice_angstrom": [[0.0, 4.974, 0.0], [-12.424, 0.0, 0.0], [1.567, 0.005, 38.232]], "species": ["Mo", "Mo", "Mo", "Ni", "Ni", "Ni", "Ni", "Ni", "Ni", "Ni", "Ni", "Ni", "Ni", "Ni", "Ni", "Ni", "Ni", "Ni", "Ni", "Ni", "Ni", "Mo", "Mo", "Mo", "Al", "Al", "N", "N", "Al", "Al", "N", "N", "Al", "N", "Al", "N", "N", "Al", "N", "Al", "N", "N", "N", "Al", "Al", "Al", "Al", "N", "N", "N", "Al", "Al", "N", "N", "Al", "Al", "Al", "N", "Al", "N", "Al", "N", "Al", "N", "Al", "N", "Al", "N", "Al", "N", "Al", "N", "Al", "N", "Al", "N", "Al", "N", "Al", "N", "Al", "N", "Al", "N", "Al", "N", "Al", "N", "Al", "N", "Al", "N", "Al", "N", "Al", "N", "Al", "N", "Al", "N", "Al", "N", "Al", "N", "Al", "N", "Al", "N", "Al", "N", "Al", "N", "Al", "N", "Al", "N", "Al", "N", "Al", "N", "Al", "N", "Al", "N", "Al", "N", "Al", "N", "Al", "N", "Al", "N", "Al", "N", "Al", "N", "Al", "Al", "N", "N", "Al", "Al", "N", "N", "N", "Al", "Al", "Al", "Al", "N", "N", "N", "Al", "N", "Al", "N", "N", "Al", "N", "Al", "N", "N", "Al", "Al", "N", "N", "Al", "Al", "Mo", "Mo", "Mo", "Ni", "Ni", "Ni", "Ni", "Ni", "Ni", "Ni", "Ni", "Ni", "Ni", "Ni", "Ni", "Ni", "Ni", "Ni", "Ni", "Ni", "Ni", "Mo", "Mo", "Mo", "Mo", "Mo", "Mo", "Ni", "Ni", "Ni", "Ni", "Ni", "Ni", "Ni", "Ni", "Ni", "Ni", "Ni", "Ni", "Ni", "Ni", "Ni", "Ni", "Ni", "Ni", "Mo", "Mo", "Mo"], "cartesian_positions_angstrom": [[-7.761, 0.483, -16.272], [-11.905, 0.486, -16.122], [-3.615, 0.486, -16.118], [-7.761, 2.973, -16.217], [-11.895, 2.974, -16.089], [-3.624, 2.974, -16.085], [-9.819, 1.74, -15.486], [-5.701, 1.74, -15.484], [-9.821, 4.195, -15.467], [-5.701, 4.194, -15.464], [-1.547, 1.765, -15.297], [-1.548, 4.178, -15.286], [-7.76, 1.747, -14.025], [-7.76, 4.211, -14.015], [-11.875, 1.737, -13.878], [-3.646, 1.736, -13.875], [-3.648, 4.209, -13.869], [-11.87, 4.21, -13.872], [-9.81, 0.503, -13.473], [-5.706, 0.501, -13.47], [-1.548, 0.5, -13.273], [-9.738, 2.958, -13.17], [-5.782, 2.958, -13.168], [-1.543, 2.973, -12.976], [-3.047, 5.002, -11.268], [-0.063, 5.003, -11.265], [-2.978, 3.105, -11.218], [-0.132, 3.105, -11.215], [-9.353, 0.066, -11.214], [-6.181, 0.065, -11.213], [-9.379, 3.105, -11.205], [-6.15, 3.104, -11.203], [-7.765, 2.501, -10.366], [-7.766, 0.609, -10.356], [-10.984, 2.495, -10.345], [-10.925, 0.608, -10.335], [-4.607, 0.607, -10.334], [-4.547, 2.494, -10.343], [-1.556, 0.613, -10.241], [-1.555, 2.479, -10.177], [-7.766, 3.085, -8.579], [-10.895, 3.083, -8.554], [-4.637, 3.083, -8.554], [-4.637, 4.982, -8.519], [-10.894, 4.982, -8.52], [-7.766, 4.985, -8.528], [-1.554, 4.974, -8.461], [-1.554, 3.088, -8.436], [-6.209, 0.598, -7.653], [-9.323, 0.598, -7.653], [-9.325, 2.501, -7.65], [-6.207, 2.501, -7.649], [-12.419, 0.6, -7.604], [-3.113, 0.6, -7.603], [-12.415, 2.492, -7.586], [-3.116, 2.492, -7.586], [-6.21, 0.016, -5.833], [-6.212, 3.086, -5.855], [-3.108, 0.011, -5.809], [-3.111, 3.09, -5.816], [0.002, 0.011, -5.809], [0.005, 3.09, -5.816], [-9.319, 0.016, -5.833], [-9.318, 3.086, -5.855], [-7.765, 2.501, -4.931], [-7.765, 0.602, -4.931], [-4.659, 2.501, -4.931], [-4.659, 0.602, -4.931], [-1.553, 2.501, -4.931], [-1.553, 0.602, -4.931], [-10.871, 2.501, -4.931], [-10.871, 0.602, -4.931], [-4.659, 0.014, -3.138], [-4.659, 3.089, -3.138], [-1.553, 0.014, -3.138], [-1.553, 3.089, -3.138], [-10.871, 0.014, -3.138], [-10.871, 3.089, -3.138], [-7.765, 0.014, -3.138], [-7.765, 3.089, -3.138], [-6.212, 2.501, -2.242], [-6.212, 0.602, -2.242], [-3.106, 2.501, -2.242], [-3.106, 0.602, -2.242], [0.0, 2.501, -2.242], [0.0, 0.602, -2.242], [-9.318, 2.501, -2.242], [-9.318, 0.602, -2.242], [-3.106, 0.014, -0.448], [-3.106, 3.089, -0.448], [0.0, 0.014, -0.448], [0.0, 3.089, -0.448], [-9.318, 0.014, -0.448], [-9.318, 3.089, -0.448], [-6.212, 0.014, -0.448], [-6.212, 3.089, -0.448], [-4.659, 2.501, 0.448], [-4.659, 0.602, 0.448], [-1.553, 2.501, 0.448], [-1.553, 0.602, 0.448], [-10.871, 2.501, 0.448], [-10.871, 0.602, 0.448], [-7.765, 2.501, 0.448], [-7.765, 0.602, 0.448], [-1.553, 0.014, 2.242], [-1.553, 3.089, 2.242], [-10.871, 0.014, 2.242], [-10.871, 3.089, 2.242], [-7.765, 0.014, 2.242], [-7.765, 3.089, 2.242], [-4.659, 0.014, 2.242], [-4.659, 3.089, 2.242], [-3.106, 2.501, 3.138], [-3.106, 0.602, 3.138], [0.0, 2.501, 3.138], [0.0, 0.602, 3.138], [-9.318, 2.501, 3.138], [-9.318, 0.602, 3.138], [-6.212, 2.501, 3.138], [-6.212, 0.602, 3.138], [0.0, 0.014, 4.931], [0.0, 3.089, 4.931], [-9.318, 0.014, 4.931], [-9.318, 3.089, 4.931], [-6.212, 0.014, 4.931], [-6.212, 3.089, 4.931], [-3.106, 0.014, 4.931], [-3.106, 3.089, 4.931], [-1.554, 2.503, 5.833], [-1.553, 0.6, 5.855], [-10.869, 2.503, 5.833], [-10.871, 0.6, 5.854], [-7.767, 2.499, 5.809], [-7.77, 0.605, 5.815], [-4.656, 2.499, 5.81], [-4.654, 0.605, 5.816], [-7.773, 4.981, 7.585], [-4.648, 4.981, 7.587], [-4.651, 3.089, 7.604], [-7.77, 3.089, 7.603], [-10.863, 4.99, 7.649], [-1.558, 4.99, 7.649], [-10.865, 3.087, 7.652], [-1.555, 3.087, 7.653], [-6.212, 0.604, 8.434], [-6.211, 2.489, 8.462], [-12.422, 2.502, 8.527], [-3.126, 2.498, 8.521], [-9.294, 2.498, 8.52], [-9.294, 0.599, 8.553], [-3.127, 0.599, 8.555], [-12.422, 0.601, 8.578], [-6.213, 4.969, 10.176], [-6.211, 3.103, 10.241], [-9.203, 4.985, 10.344], [-9.262, 3.098, 10.336], [-3.155, 3.098, 10.337], [-3.214, 4.986, 10.347], [-12.421, 3.1, 10.357], [-12.419, 4.993, 10.365], [-10.807, 0.619, 11.207], [-1.608, 0.62, 11.208], [-1.582, 2.556, 11.214], [-10.837, 2.555, 11.212], [-4.789, 0.622, 11.209], [-7.634, 0.622, 11.217], [-4.718, 2.519, 11.264], [-7.702, 2.518, 11.269], [-6.184, 0.492, 12.974], [-10.424, 0.476, 13.169], [-1.965, 0.476, 13.174], [-6.191, 2.992, 13.271], [-10.344, 2.99, 13.464], [-2.033, 2.993, 13.471], [-8.289, 1.727, 13.872], [-4.092, 1.729, 13.876], [-8.288, 4.227, 13.876], [-4.097, 4.229, 13.882], [-12.405, 1.73, 14.015], [-12.405, 4.236, 14.024], [-6.192, 1.699, 15.288], [-6.191, 4.258, 15.298], [-10.346, 1.712, 15.462], [-2.041, 1.713, 15.468], [-10.346, 4.232, 15.48], [-2.039, 4.232, 15.487], [-8.268, 0.491, 16.087], [-4.115, 0.491, 16.092], [-12.404, 0.489, 16.218], [-8.261, 2.978, 16.119], [-4.127, 2.977, 16.126], [-12.405, 2.974, 16.274], [-2.05, 0.492, 17.659], [-6.192, 0.493, 17.514], [-10.334, 0.491, 17.654], [-2.066, 2.975, 17.683], [-6.195, 2.978, 17.536], [-10.318, 2.975, 17.679], [-12.404, 1.737, 18.478], [-4.13, 1.733, 18.362], [-8.256, 1.733, 18.358], [-12.405, 4.214, 18.478], [-4.13, 4.22, 18.361], [-8.256, 4.22, 18.358], [-2.045, 1.733, 19.875], [-6.194, 1.728, 19.755], [-10.344, 1.733, 19.872], [-2.043, 4.22, 19.873], [-6.193, 4.225, 19.754], [-10.343, 4.221, 19.87], [-12.406, 0.49, 20.698], [-4.107, 0.488, 20.553], [-8.28, 0.488, 20.55], [-12.406, 2.98, 20.72], [-4.124, 2.978, 20.578], [-8.264, 2.979, 20.574]]}, "structure_relaxed_in_r2scan": {"lattice_angstrom": [[0.0, 4.974, 0.0], [-12.424, 0.0, 0.0], [1.565, -0.006, 38.219]], "species": ["Mo", "Mo", "Mo", "Ni", "Ni", "Ni", "Ni", "Ni", "Ni", "Ni", "Ni", "Ni", "Ni", "Ni", "Ni", "Ni", "Ni", "Ni", "Ni", "Ni", "Ni", "Mo", "Mo", "Mo", "Al", "Al", "N", "N", "Al", "Al", "N", "N", "Al", "N", "Al", "N", "N", "Al", "N", "Al", "N", "N", "N", "Al", "Al", "Al", "Al", "N", "N", "N", "Al", "Al", "N", "N", "Al", "Al", "Al", "N", "Al", "N", "Al", "N", "Al", "N", "Al", "N", "Al", "N", "Al", "N", "Al", "N", "Al", "N", "Al", "N", "Al", "N", "Al", "N", "Al", "N", "Al", "N", "Al", "N", "Al", "N", "Al", "N", "Al", "N", "Al", "N", "Al", "N", "Al", "N", "Al", "N", "Al", "N", "Al", "N", "Al", "N", "Al", "N", "Al", "N", "Al", "N", "Al", "N", "Al", "N", "Al", "N", "Al", "N", "Al", "N", "Al", "N", "Al", "N", "Al", "N", "Al", "N", "Al", "N", "Al", "N", "Al", "N", "Al", "Al", "N", "N", "Al", "Al", "N", "N", "N", "Al", "Al", "Al", "Al", "N", "N", "N", "Al", "N", "Al", "N", "N", "Al", "N", "Al", "N", "N", "Al", "Al", "N", "N", "Al", "Al", "Mo", "Mo", "Mo", "Ni", "Ni", "Ni", "Ni", "Ni", "Ni", "Ni", "Ni", "Ni", "Ni", "Ni", "Ni", "Ni", "Ni", "Ni", "Ni", "Ni", "Ni", "Mo", "Mo", "Mo", "Mo", "Mo", "Mo", "Ni", "Ni", "Ni", "Ni", "Ni", "Ni", "Ni", "Ni", "Ni", "Ni", "Ni", "Ni", "Ni", "Ni", "Ni", "Ni", "Ni", "Ni", "Mo", "Mo", "Mo"], "cartesian_positions_angstrom": [[-7.762, 0.507, -16.285], [-11.906, 0.51, -16.142], [-3.618, 0.51, -16.142], [-7.762, 2.997, -16.202], [-11.904, 2.997, -16.054], [-3.621, 2.997, -16.053], [-9.823, 1.754, -15.492], [-5.702, 1.754, -15.492], [-9.823, 4.23, -15.479], [-5.702, 4.23, -15.478], [-1.551, 1.775, -15.312], [-1.551, 4.219, -15.314], [-7.763, 1.766, -14.051], [-7.763, 4.23, -14.037], [-11.877, 1.747, -13.887], [-3.648, 1.747, -13.886], [-3.655, 4.241, -13.888], [-11.87, 4.241, -13.889], [-9.804, 0.517, -13.451], [-5.722, 0.517, -13.45], [-1.551, 0.506, -13.261], [-9.735, 2.982, -13.174], [-5.79, 2.982, -13.174], [-1.551, 2.994, -12.99], [-3.037, 5.0, -11.269], [-0.068, 5.0, -11.268], [-2.98, 3.112, -11.186], [-0.125, 3.112, -11.186], [-9.356, 0.07, -11.221], [-6.173, 0.07, -11.221], [-9.378, 3.113, -11.192], [-6.15, 3.113, -11.192], [-7.764, 2.509, -10.382], [-7.764, 0.616, -10.351], [-10.981, 2.501, -10.354], [-10.93, 0.613, -10.326], [-4.599, 0.613, -10.326], [-4.548, 2.501, -10.354], [-1.553, 0.622, -10.228], [-1.553, 2.486, -10.186], [-7.765, 3.088, -8.569], [-10.89, 3.086, -8.542], [-4.639, 3.086, -8.542], [-4.636, 4.986, -8.534], [-10.893, 4.986, -8.534], [-7.764, 4.988, -8.546], [-1.553, 4.978, -8.473], [-1.553, 3.092, -8.424], [-6.209, 0.599, -7.648], [-9.32, 0.599, -7.648], [-9.322, 2.503, -7.658], [-6.208, 2.503, -7.658], [-12.416, 0.602, -7.596], [-3.113, 0.602, -7.596], [-12.413, 2.496, -7.593], [-3.116, 2.496, -7.592], [-6.211, 0.016, -5.844], [-6.212, 3.086, -5.847], [-3.108, 0.011, -5.817], [-3.111, 3.091, -5.808], [0.002, 0.011, -5.817], [0.005, 3.091, -5.808], [-9.319, 0.016, -5.844], [-9.318, 3.086, -5.847], [-7.765, 2.501, -4.931], [-7.765, 0.602, -4.931], [-4.659, 2.501, -4.931], [-4.659, 0.602, -4.931], [-1.553, 2.501, -4.931], [-1.553, 0.602, -4.931], [-10.871, 2.501, -4.931], [-10.871, 0.602, -4.931], [-4.659, 0.014, -3.138], [-4.659, 3.089, -3.138], [-1.553, 0.014, -3.138], [-1.553, 3.089, -3.138], [-10.871, 0.014, -3.138], [-10.871, 3.089, -3.138], [-7.765, 0.014, -3.138], [-7.765, 3.089, -3.138], [-6.212, 2.501, -2.242], [-6.212, 0.602, -2.242], [-3.106, 2.501, -2.242], [-3.106, 0.602, -2.242], [0.0, 2.501, -2.242], [0.0, 0.602, -2.242], [-9.318, 2.501, -2.242], [-9.318, 0.602, -2.242], [-3.106, 0.014, -0.448], [-3.106, 3.089, -0.448], [0.0, 0.014, -0.448], [0.0, 3.089, -0.448], [-9.318, 0.014, -0.448], [-9.318, 3.089, -0.448], [-6.212, 0.014, -0.448], [-6.212, 3.089, -0.448], [-4.659, 2.501, 0.448], [-4.659, 0.602, 0.448], [-1.553, 2.501, 0.448], [-1.553, 0.602, 0.448], [-10.871, 2.501, 0.448], [-10.871, 0.602, 0.448], [-7.765, 2.501, 0.448], [-7.765, 0.602, 0.448], [-1.553, 0.014, 2.242], [-1.553, 3.089, 2.242], [-10.871, 0.014, 2.242], [-10.871, 3.089, 2.242], [-7.765, 0.014, 2.242], [-7.765, 3.089, 2.242], [-4.659, 0.014, 2.242], [-4.659, 3.089, 2.242], [-3.106, 2.501, 3.138], [-3.106, 0.602, 3.138], [0.0, 2.501, 3.138], [0.0, 0.602, 3.138], [-9.318, 2.501, 3.138], [-9.318, 0.602, 3.138], [-6.212, 2.501, 3.138], [-6.212, 0.602, 3.138], [0.0, 0.014, 4.931], [0.0, 3.089, 4.931], [-9.318, 0.014, 4.931], [-9.318, 3.089, 4.931], [-6.212, 0.014, 4.931], [-6.212, 3.089, 4.931], [-3.106, 0.014, 4.931], [-3.106, 3.089, 4.931], [-1.554, 2.502, 5.844], [-1.553, 0.599, 5.848], [-10.869, 2.502, 5.844], [-10.871, 0.599, 5.847], [-7.767, 2.498, 5.817], [-7.77, 0.604, 5.808], [-4.656, 2.498, 5.817], [-4.653, 0.604, 5.808], [-7.774, 4.982, 7.593], [-4.647, 4.982, 7.593], [-4.65, 3.089, 7.596], [-7.771, 3.089, 7.596], [-10.865, 4.989, 7.658], [-1.556, 4.989, 7.658], [-10.866, 3.085, 7.647], [-1.555, 3.085, 7.648], [-6.211, 0.605, 8.424], [-6.211, 2.491, 8.473], [-12.422, 2.501, 8.546], [-3.128, 2.499, 8.534], [-9.293, 2.499, 8.534], [-9.297, 0.6, 8.542], [-3.124, 0.6, 8.542], [-12.422, 0.601, 8.569], [-6.21, 4.972, 10.186], [-6.21, 3.108, 10.228], [-9.204, 4.987, 10.354], [-9.256, 3.099, 10.326], [-3.163, 3.099, 10.326], [-3.214, 4.987, 10.355], [-12.421, 3.102, 10.351], [-12.42, 4.995, 10.382], [-10.806, 0.625, 11.193], [-1.61, 0.625, 11.193], [-1.588, 2.557, 11.221], [-10.83, 2.556, 11.222], [-4.782, 0.625, 11.186], [-7.637, 0.625, 11.187], [-4.726, 2.512, 11.268], [-7.694, 2.512, 11.27], [-6.2, 0.506, 12.991], [-10.44, 0.493, 13.174], [-1.961, 0.492, 13.176], [-6.2, 2.991, 13.262], [-10.371, 3.002, 13.45], [-2.029, 3.002, 13.452], [-8.304, 1.752, 13.889], [-4.096, 1.752, 13.89], [-8.297, 4.231, 13.887], [-4.103, 4.231, 13.888], [-12.412, 1.741, 14.038], [-12.412, 4.25, 14.051], [-6.198, 1.729, 15.314], [-6.198, 4.258, 15.313], [-10.349, 1.74, 15.478], [-2.048, 1.74, 15.48], [-10.35, 4.238, 15.492], [-2.047, 4.238, 15.494], [-8.269, 0.506, 16.054], [-4.128, 0.506, 16.055], [-12.41, 0.507, 16.202], [-8.266, 2.994, 16.142], [-4.13, 2.994, 16.144], [-12.41, 2.99, 16.285], [-2.059, 0.506, 17.641], [-6.198, 0.507, 17.507], [-10.336, 0.506, 17.64], [-2.077, 2.99, 17.68], [-6.198, 2.992, 17.541], [-10.318, 2.99, 17.679], [-12.409, 1.746, 18.469], [-4.137, 1.743, 18.354], [-8.258, 1.743, 18.354], [-12.409, 4.235, 18.468], [-4.137, 4.24, 18.352], [-8.258, 4.24, 18.352], [-2.046, 1.753, 19.868], [-6.197, 1.748, 19.752], [-10.348, 1.753, 19.867], [-2.046, 4.229, 19.866], [-6.197, 4.232, 19.75], [-10.348, 4.229, 19.865], [-12.409, 0.504, 20.679], [-4.106, 0.502, 20.54], [-8.288, 0.502, 20.54], [-12.409, 2.993, 20.713], [-4.124, 2.992, 20.579], [-8.271, 2.992, 20.579]]}}, {"contact_face": "(100)", "contact_strains_percent": [5.3, 0.0], "area_angstrom2": 46.3, "formula": "Al54Mo14N54Ni42", "electron_barrier_eV": 2.76, "hole_barrier_eV": 2.85, "interface_energy_J_per_m2": 2.35, "k_mesh": [6, 4, 1], "largest_force_eV_per_angstrom": 0.11, "relaxation_settled": true, "thickest_mixed_layer_angstrom": 0.0, "contact_atoms": 56, "contact_atoms_over_3.6_angstrom_from_the_semiconductors": 40, "structure_from_the_learned_potential": {"lattice_angstrom": [[0.0, 4.974, 0.0], [-9.318, 0.0, 0.0], [4.656, 2.461, 38.834]], "species": ["Mo", "Ni", "Mo", "Ni", "Ni", "Ni", "Ni", "Ni", "Ni", "Ni", "Ni", "Ni", "Ni", "Ni", "Mo", "Mo", "N", "N", "Al", "Al", "Al", "N", "Al", "Al", "N", "N", "Al", "N", "N", "N", "Al", "Al", "N", "Al", "N", "Al", "N", "N", "Al", "Al", "Al", "N", "Al", "N", "Al", "N", "Al", "N", "Al", "N", "Al", "N", "Al", "N", "Al", "N", "Al", "N", "Al", "N", "Al", "N", "Al", "N", "Al", "N", "Al", "N", "Al", "N", "Al", "N", "Al", "N", "Al", "N", "Al", "N", "Al", "N", "Al", "N", "Al", "N", "Al", "N", "Al", "N", "Al", "N", "Al", "N", "Al", "N", "Al", "N", "Al", "N", "Al", "N", "Al", "Al", "N", "N", "Al", "N", "Al", "N", "Al", "Al", "N", "N", "N", "Al", "N", "N", "Al", "Al", "N", "Al", "Al", "Al", "N", "N", "Mo", "Mo", "Ni", "Ni", "Ni", "Ni", "Ni", "Ni", "Ni", "Ni", "Ni", "Ni", "Ni", "Mo", "Ni", "Mo", "Mo", "Mo", "Ni", "Ni", "Ni", "Ni", "Ni", "Ni", "Ni", "Ni", "Ni", "Ni", "Ni", "Ni", "Mo", "Mo", "Mo", "Mo", "Ni", "Ni", "Ni", "Ni", "Ni", "Ni"], "cartesian_positions_angstrom": [[-6.212, 0.37, -15.32], [-3.937, 1.642, -15.363], [-1.519, 0.377, -15.277], [-3.917, 4.085, -15.339], [-6.244, 2.85, -15.313], [-8.542, 1.65, -15.295], [-1.568, 2.855, -15.297], [-8.522, 4.098, -15.284], [-3.14, 0.422, -13.471], [-7.716, 0.43, -13.326], [-5.409, 4.066, -13.314], [-0.69, 4.075, -13.295], [-5.44, 1.591, -13.285], [-0.678, 1.607, -13.242], [-3.079, 2.863, -13.23], [-7.714, 2.9, -13.105], [-9.25, 3.095, -11.313], [-6.282, 3.102, -11.305], [-6.254, 0.062, -11.23], [-9.287, 0.055, -11.197], [-3.102, 5.011, -11.182], [-3.101, 3.086, -11.195], [-4.7, 2.494, -10.37], [-1.509, 2.489, -10.367], [-4.684, 0.604, -10.313], [-1.534, 0.601, -10.295], [-7.765, 2.497, -10.268], [-7.768, 0.618, -10.251], [-4.676, 3.082, -8.571], [-1.537, 3.081, -8.568], [-4.669, 4.981, -8.509], [-1.547, 4.978, -8.498], [-7.767, 3.09, -8.509], [-7.765, 4.981, -8.465], [-3.109, 0.596, -7.636], [-3.107, 2.497, -7.653], [-6.208, 0.601, -7.611], [-0.004, 0.6, -7.608], [-6.204, 2.496, -7.614], [-0.008, 2.494, -7.612], [-6.21, 0.013, -5.812], [-6.21, 3.089, -5.834], [-3.106, 0.013, -5.827], [-3.106, 3.085, -5.856], [-0.001, 0.012, -5.811], [-0.002, 3.089, -5.832], [-7.765, 2.501, -4.931], [-7.765, 0.602, -4.931], [-4.659, 2.501, -4.931], [-4.659, 0.602, -4.931], [-1.553, 2.501, -4.931], [-1.553, 0.602, -4.931], [-4.659, 0.014, -3.138], [-4.659, 3.089, -3.138], [-1.553, 0.014, -3.138], [-1.553, 3.089, -3.138], [-7.765, 0.014, -3.138], [-7.765, 3.089, -3.138], [-6.212, 2.501, -2.242], [-6.212, 0.602, -2.242], [-3.106, 2.501, -2.242], [-3.106, 0.602, -2.242], [0.0, 2.501, -2.242], [0.0, 0.602, -2.242], [-3.106, 0.014, -0.448], [-3.106, 3.089, -0.448], [0.0, 0.014, -0.448], [0.0, 3.089, -0.448], [-6.212, 0.014, -0.448], [-6.212, 3.089, -0.448], [-4.659, 2.501, 0.448], [-4.659, 0.602, 0.448], [-1.553, 2.501, 0.448], [-1.553, 0.602, 0.448], [-7.765, 2.501, 0.448], [-7.765, 0.602, 0.448], [-1.553, 0.014, 2.242], [-1.553, 3.089, 2.242], [-7.765, 0.014, 2.242], [-7.765, 3.089, 2.242], [-4.659, 0.014, 2.242], [-4.659, 3.089, 2.242], [-3.106, 2.501, 3.138], [-3.106, 0.602, 3.138], [0.0, 2.501, 3.138], [0.0, 0.602, 3.138], [-6.212, 2.501, 3.138], [-6.212, 0.602, 3.138], [0.0, 0.014, 4.931], [0.0, 3.089, 4.931], [-6.212, 0.014, 4.931], [-6.212, 3.089, 4.931], [-3.106, 0.014, 4.931], [-3.106, 3.089, 4.931], [-1.551, 2.5, 5.813], [-1.552, 0.603, 5.834], [-7.765, 2.501, 5.827], [-7.765, 0.599, 5.855], [-4.66, 2.5, 5.811], [-4.66, 0.603, 5.832], [-4.665, 4.983, 7.612], [-1.544, 4.985, 7.614], [-4.66, 3.089, 7.608], [-1.547, 3.09, 7.611], [-7.764, 4.985, 7.652], [-7.766, 3.084, 7.636], [-3.103, 2.498, 8.466], [-3.106, 0.607, 8.509], [-6.203, 2.494, 8.498], [-0.008, 2.496, 8.509], [-6.194, 0.596, 8.566], [-0.015, 0.597, 8.57], [-3.105, 3.11, 10.252], [-3.103, 4.989, 10.271], [-6.19, 3.09, 10.296], [-0.02, 3.093, 10.313], [-6.165, 4.978, 10.365], [-0.038, 4.984, 10.37], [-7.756, 0.598, 11.194], [-7.756, 2.523, 11.18], [-4.624, 2.545, 11.197], [-1.592, 2.552, 11.228], [-1.619, 0.619, 11.307], [-4.591, 0.612, 11.313], [-3.056, 0.394, 13.107], [-7.738, 0.358, 13.227], [-5.344, 4.067, 13.249], [-0.773, 4.051, 13.29], [-5.347, 1.562, 13.286], [-0.753, 1.549, 13.303], [-3.057, 2.902, 13.327], [-7.796, 2.891, 13.47], [-3.865, 1.586, 15.279], [-6.228, 0.343, 15.295], [-1.585, 0.338, 15.313], [-3.886, 4.113, 15.294], [-8.581, 1.573, 15.332], [-6.179, 2.835, 15.278], [-8.598, 4.103, 15.363], [-1.555, 2.831, 15.318], [-7.647, 0.349, 17.37], [-3.004, 0.352, 17.354], [-0.692, 4.09, 17.382], [-5.336, 4.09, 17.353], [-0.682, 1.578, 17.373], [-5.33, 1.584, 17.347], [-7.697, 2.833, 17.357], [-3.059, 2.838, 17.358], [-8.555, 4.068, 19.416], [-3.901, 4.071, 19.416], [-8.556, 1.602, 19.416], [-3.903, 1.604, 19.416], [-1.533, 0.351, 19.417], [-6.164, 0.352, 19.417], [-1.593, 2.834, 19.417], [-6.241, 2.837, 19.417], [-7.646, 0.349, 21.462], [-3.004, 0.351, 21.478], [-0.692, 4.09, 21.451], [-5.336, 4.09, 21.48], [-0.682, 1.578, 21.46], [-5.331, 1.586, 21.486], [-7.696, 2.833, 21.476], [-3.059, 2.838, 21.475]]}, "structure_relaxed_in_r2scan": {"lattice_angstrom": [[0.0, 4.974, 0.0], [-9.318, 0.0, 0.0], [4.664, 2.455, 38.866]], "species": ["Mo", "Ni", "Mo", "Ni", "Ni", "Ni", "Ni", "Ni", "Ni", "Ni", "Ni", "Ni", "Ni", "Ni", "Mo", "Mo", "N", "N", "Al", "Al", "Al", "N", "Al", "Al", "N", "N", "Al", "N", "N", "N", "Al", "Al", "N", "Al", "N", "Al", "N", "N", "Al", "Al", "Al", "N", "Al", "N", "Al", "N", "Al", "N", "Al", "N", "Al", "N", "Al", "N", "Al", "N", "Al", "N", "Al", "N", "Al", "N", "Al", "N", "Al", "N", "Al", "N", "Al", "N", "Al", "N", "Al", "N", "Al", "N", "Al", "N", "Al", "N", "Al", "N", "Al", "N", "Al", "N", "Al", "N", "Al", "N", "Al", "N", "Al", "N", "Al", "N", "Al", "N", "Al", "N", "Al", "Al", "N", "N", "Al", "N", "Al", "N", "Al", "Al", "N", "N", "N", "Al", "N", "N", "Al", "Al", "N", "Al", "Al", "Al", "N", "N", "Mo", "Mo", "Ni", "Ni", "Ni", "Ni", "Ni", "Ni", "Ni", "Ni", "Ni", "Ni", "Ni", "Mo", "Ni", "Mo", "Mo", "Mo", "Ni", "Ni", "Ni", "Ni", "Ni", "Ni", "Ni", "Ni", "Ni", "Ni", "Ni", "Ni", "Mo", "Mo", "Mo", "Mo", "Ni", "Ni", "Ni", "Ni", "Ni", "Ni"], "cartesian_positions_angstrom": [[-6.245, 0.387, -15.359], [-3.93, 1.656, -15.372], [-1.561, 0.394, -15.333], [-3.903, 4.102, -15.351], [-6.238, 2.868, -15.324], [-8.538, 1.657, -15.298], [-1.59, 2.866, -15.294], [-8.528, 4.109, -15.286], [-3.163, 0.43, -13.469], [-7.739, 0.431, -13.334], [-5.428, 4.092, -13.355], [-0.76, 4.096, -13.33], [-5.465, 1.6, -13.327], [-0.737, 1.602, -13.292], [-3.105, 2.871, -13.216], [-7.752, 2.904, -13.101], [-9.25, 3.113, -11.286], [-6.266, 3.116, -11.269], [-6.256, 0.065, -11.248], [-9.269, 0.065, -11.233], [-3.096, 5.015, -11.201], [-3.098, 3.098, -11.173], [-4.698, 2.498, -10.376], [-1.502, 2.497, -10.378], [-4.681, 0.61, -10.305], [-1.522, 0.61, -10.299], [-7.758, 2.506, -10.277], [-7.762, 0.63, -10.24], [-4.67, 3.086, -8.553], [-1.534, 3.086, -8.554], [-4.666, 4.986, -8.525], [-1.54, 4.985, -8.521], [-7.763, 3.096, -8.497], [-7.762, 4.989, -8.481], [-3.104, 0.598, -7.633], [-3.103, 2.501, -7.66], [-6.204, 0.603, -7.603], [-0.002, 0.603, -7.602], [-6.201, 2.499, -7.62], [-0.005, 2.499, -7.619], [-6.209, 0.013, -5.822], [-6.21, 3.089, -5.824], [-3.106, 0.015, -5.839], [-3.106, 3.086, -5.846], [-0.002, 0.013, -5.821], [-0.001, 3.09, -5.824], [-7.765, 2.501, -4.931], [-7.765, 0.602, -4.931], [-4.659, 2.501, -4.931], [-4.659, 0.602, -4.931], [-1.553, 2.501, -4.931], [-1.553, 0.602, -4.931], [-4.659, 0.014, -3.138], [-4.659, 3.089, -3.138], [-1.553, 0.014, -3.138], [-1.553, 3.089, -3.138], [-7.765, 0.014, -3.138], [-7.765, 3.089, -3.138], [-6.212, 2.501, -2.242], [-6.212, 0.602, -2.242], [-3.106, 2.501, -2.242], [-3.106, 0.602, -2.242], [0.0, 2.501, -2.242], [0.0, 0.602, -2.242], [-3.106, 0.014, -0.448], [-3.106, 3.089, -0.448], [0.0, 0.014, -0.448], [0.0, 3.089, -0.448], [-6.212, 0.014, -0.448], [-6.212, 3.089, -0.448], [-4.659, 2.501, 0.448], [-4.659, 0.602, 0.448], [-1.553, 2.501, 0.448], [-1.553, 0.602, 0.448], [-7.765, 2.501, 0.448], [-7.765, 0.602, 0.448], [-1.553, 0.014, 2.242], [-1.553, 3.089, 2.242], [-7.765, 0.014, 2.242], [-7.765, 3.089, 2.242], [-4.659, 0.014, 2.242], [-4.659, 3.089, 2.242], [-3.106, 2.501, 3.138], [-3.106, 0.602, 3.138], [0.0, 2.501, 3.138], [0.0, 0.602, 3.138], [-6.212, 2.501, 3.138], [-6.212, 0.602, 3.138], [0.0, 0.014, 4.931], [0.0, 3.089, 4.931], [-6.212, 0.014, 4.931], [-6.212, 3.089, 4.931], [-3.106, 0.014, 4.931], [-3.106, 3.089, 4.931], [-1.55, 2.499, 5.822], [-1.551, 0.602, 5.824], [-7.765, 2.501, 5.838], [-7.764, 0.598, 5.846], [-4.66, 2.499, 5.821], [-4.66, 0.602, 5.824], [-4.664, 4.984, 7.619], [-1.542, 4.984, 7.62], [-4.66, 3.089, 7.601], [-1.545, 3.089, 7.602], [-7.762, 4.986, 7.66], [-7.762, 3.083, 7.632], [-3.103, 2.5, 8.48], [-3.104, 0.608, 8.496], [-6.199, 2.496, 8.52], [-0.007, 2.497, 8.524], [-6.193, 0.597, 8.553], [-0.011, 0.598, 8.552], [-3.102, 3.116, 10.239], [-3.098, 4.991, 10.276], [-6.18, 3.093, 10.298], [-0.022, 3.093, 10.304], [-6.16, 4.98, 10.376], [-0.038, 4.98, 10.374], [-7.756, 0.604, 11.172], [-7.754, 2.522, 11.2], [-4.609, 2.548, 11.232], [-1.596, 2.549, 11.247], [-1.606, 0.626, 11.268], [-4.591, 0.624, 11.284], [-3.093, 0.397, 13.099], [-7.763, 0.364, 13.213], [-5.397, 4.062, 13.294], [-0.802, 4.059, 13.329], [-5.416, 1.584, 13.322], [-0.77, 1.577, 13.346], [-3.079, 2.899, 13.334], [-7.82, 2.897, 13.468], [-3.867, 1.597, 15.282], [-6.247, 0.354, 15.29], [-1.578, 0.355, 15.321], [-3.878, 4.118, 15.298], [-8.562, 1.59, 15.345], [-6.218, 2.853, 15.331], [-8.587, 4.118, 15.371], [-1.585, 2.846, 15.356], [-7.638, 0.362, 17.389], [-2.997, 0.364, 17.363], [-0.705, 4.101, 17.391], [-5.345, 4.101, 17.362], [-0.695, 1.594, 17.382], [-5.342, 1.594, 17.356], [-7.705, 2.848, 17.389], [-3.073, 2.849, 17.383], [-8.559, 4.085, 19.432], [-3.899, 4.086, 19.432], [-8.559, 1.605, 19.432], [-3.9, 1.604, 19.432], [-1.545, 0.36, 19.432], [-6.177, 0.36, 19.431], [-1.604, 2.842, 19.432], [-6.244, 2.844, 19.432], [-7.636, 0.359, 21.474], [-2.995, 0.36, 21.5], [-0.703, 4.099, 21.472], [-5.343, 4.098, 21.501], [-0.694, 1.591, 21.481], [-5.34, 1.591, 21.507], [-7.703, 2.845, 21.475], [-3.071, 2.847, 21.481]]}}, {"contact_face": "(101)", "contact_strains_percent": [1.9, 0.0], "area_angstrom2": 30.9, "formula": "Al36Mo9N36Ni29", "electron_barrier_eV": 2.93, "hole_barrier_eV": 2.68, "interface_energy_J_per_m2": 2.67, "rough_electron_barriers_at_the_semiconductors_upper_and_lower_faces_from_the_field_in_its_middle_eV": [3.07, 2.79], "k_mesh": [6, 4, 1], "largest_force_eV_per_angstrom": 0.079, "relaxation_settled": true, "thickest_mixed_layer_angstrom": 0.0, "contact_atoms": 38, "contact_atoms_over_3.6_angstrom_from_the_semiconductors": 27, "structure_from_the_learned_potential": {"lattice_angstrom": [[0.0, 4.974, 0.0], [-6.212, 0.0, 0.0], [-2.998, -2.326, 39.101]], "species": ["Ni", "Ni", "Ni", "Ni", "Mo", "Ni", "Ni", "Mo", "Ni", "Ni", "N", "Al", "N", "Al", "Al", "N", "Al", "N", "N", "Al", "N", "Al", "N", "Al", "Al", "N", "Al", "N", "Al", "N", "Al", "N", "Al", "N", "Al", "N", "Al", "N", "Al", "N", "Al", "N", "Al", "N", "Al", "N", "Al", "N", "Al", "N", "Al", "N", "Al", "N", "Al", "N", "Al", "N", "Al", "N", "Al", "N", "Al", "N", "Al", "N", "Al", "Al", "N", "N", "Al", "N", "Al", "N", "N", "Al", "N", "Al", "N", "Al", "Al", "N", "Ni", "Mo", "Ni", "Ni", "Ni", "Ni", "Ni", "Ni", "Ni", "Mo", "Ni", "Mo", "Ni", "Ni", "Ni", "Ni", "Mo", "Ni", "Ni", "Mo", "Ni", "Ni", "Ni", "Ni", "Mo", "Ni", "Ni", "Mo"], "cartesian_positions_angstrom": [[-3.429, 1.661, -15.655], [-3.436, 4.127, -15.644], [-0.988, 4.134, -15.179], [-0.966, 1.682, -15.101], [-5.063, 0.408, -14.193], [-5.051, 2.879, -14.188], [-2.549, 0.433, -13.654], [-2.719, 2.887, -13.403], [-0.504, 4.015, -12.939], [-0.415, 1.69, -12.757], [-3.098, 3.085, -11.326], [-3.059, 5.01, -11.307], [-0.046, 3.091, -11.221], [-6.209, 0.053, -11.009], [-4.646, 2.503, -10.405], [-4.593, 0.607, -10.32], [-1.595, 2.498, -10.311], [-1.594, 0.611, -10.235], [-4.655, 3.083, -8.586], [-4.631, 4.982, -8.504], [-1.567, 3.088, -8.528], [-1.572, 4.979, -8.459], [-6.199, 0.597, -7.635], [-6.207, 2.5, -7.641], [-3.117, 2.498, -7.622], [-3.114, 0.604, -7.595], [0.004, 0.014, -5.824], [0.002, 3.087, -5.848], [-3.108, 0.012, -5.807], [-3.11, 3.089, -5.836], [-1.553, 2.501, -4.931], [-1.553, 0.602, -4.931], [-4.659, 2.501, -4.931], [-4.659, 0.602, -4.931], [-4.659, 0.014, -3.138], [-4.659, 3.089, -3.138], [-1.553, 0.014, -3.138], [-1.553, 3.089, -3.138], [0.0, 2.501, -2.242], [0.0, 0.602, -2.242], [-3.106, 2.501, -2.242], [-3.106, 0.602, -2.242], [-3.106, 0.014, -0.448], [-3.106, 3.089, -0.448], [0.0, 0.014, -0.448], [0.0, 3.089, -0.448], [-4.659, 2.501, 0.448], [-4.659, 0.602, 0.448], [-1.553, 2.501, 0.448], [-1.553, 0.602, 0.448], [-1.553, 0.014, 2.242], [-1.553, 3.089, 2.242], [-4.659, 0.014, 2.242], [-4.659, 3.089, 2.242], [-3.106, 2.501, 3.138], [-3.106, 0.602, 3.138], [0.0, 2.501, 3.138], [0.0, 0.602, 3.138], [0.0, 0.014, 4.931], [0.0, 3.089, 4.931], [-3.106, 0.014, 4.931], [-3.106, 3.089, 4.931], [-1.555, 2.501, 5.824], [-1.555, 0.601, 5.84], [-4.657, 2.499, 5.816], [-4.658, 0.602, 5.833], [-4.653, 4.987, 7.618], [-1.557, 4.99, 7.63], [-4.652, 3.09, 7.614], [-1.557, 3.089, 7.629], [-6.203, 2.495, 8.482], [-6.202, 0.602, 8.521], [-3.113, 2.498, 8.507], [-3.114, 0.601, 8.554], [-6.189, 3.107, 10.276], [-0.003, 4.986, 10.309], [-3.125, 3.104, 10.326], [-3.105, 4.99, 10.359], [-1.544, 0.63, 11.134], [-1.541, 2.494, 11.124], [-4.669, 2.548, 11.22], [-4.672, 0.626, 11.257], [-1.194, 0.565, 13.005], [-4.952, 0.52, 13.279], [-1.221, 3.075, 13.334], [-5.012, 3.056, 13.547], [-2.962, 1.806, 14.32], [-2.952, 4.327, 14.344], [-0.281, 1.772, 15.011], [-0.277, 4.361, 15.029], [-4.478, 0.588, 15.921], [-4.434, 3.072, 15.939], [-1.93, 3.068, 16.398], [-2.011, 0.588, 16.411], [-6.109, 4.318, 17.423], [-6.111, 1.821, 17.418], [-3.594, 1.824, 17.975], [-3.594, 4.317, 17.973], [-1.517, 3.069, 18.899], [-1.546, 0.583, 18.926], [-5.231, 3.069, 19.441], [-5.26, 0.585, 19.487], [-3.167, 4.31, 20.421], [-3.167, 1.827, 20.424], [-0.671, 1.829, 20.986], [-0.673, 4.311, 20.982], [-4.809, 3.073, 21.91], [-4.82, 0.575, 21.939], [-2.298, 3.068, 22.497], [-2.314, 0.578, 22.482]]}, "structure_relaxed_in_r2scan": {"lattice_angstrom": [[0.0, 4.974, 0.0], [-6.212, 0.0, 0.0], [-2.997, -2.338, 39.127]], "species": ["Ni", "Ni", "Ni", "Ni", "Mo", "Ni", "Ni", "Mo", "Ni", "Ni", "N", "Al", "N", "Al", "Al", "N", "Al", "N", "N", "Al", "N", "Al", "N", "Al", "Al", "N", "Al", "N", "Al", "N", "Al", "N", "Al", "N", "Al", "N", "Al", "N", "Al", "N", "Al", "N", "Al", "N", "Al", "N", "Al", "N", "Al", "N", "Al", "N", "Al", "N", "Al", "N", "Al", "N", "Al", "N", "Al", "N", "Al", "N", "Al", "N", "Al", "Al", "N", "N", "Al", "N", "Al", "N", "N", "Al", "N", "Al", "N", "Al", "Al", "N", "Ni", "Mo", "Ni", "Ni", "Ni", "Ni", "Ni", "Ni", "Ni", "Mo", "Ni", "Mo", "Ni", "Ni", "Ni", "Ni", "Mo", "Ni", "Ni", "Mo", "Ni", "Ni", "Ni", "Ni", "Mo", "Ni", "Ni", "Mo"], "cartesian_positions_angstrom": [[-3.417, 1.69, -15.671], [-3.421, 4.142, -15.672], [-0.955, 4.172, -15.211], [-0.944, 1.696, -15.143], [-5.023, 0.42, -14.221], [-5.04, 2.897, -14.21], [-2.538, 0.448, -13.667], [-2.737, 2.918, -13.392], [-0.481, 4.006, -12.965], [-0.389, 1.701, -12.81], [-3.096, 3.094, -11.31], [-3.053, 5.015, -11.316], [-0.052, 3.1, -11.205], [-6.212, 0.064, -11.039], [-4.653, 2.51, -10.42], [-4.596, 0.613, -10.318], [-1.593, 2.505, -10.321], [-1.592, 0.619, -10.229], [-4.655, 3.084, -8.575], [-4.633, 4.984, -8.523], [-1.569, 3.09, -8.516], [-1.572, 4.982, -8.474], [-6.2, 0.598, -7.63], [-6.208, 2.501, -7.649], [-3.119, 2.498, -7.629], [-3.115, 0.604, -7.592], [0.004, 0.014, -5.833], [0.002, 3.087, -5.842], [-3.109, 0.011, -5.816], [-3.11, 3.089, -5.829], [-1.553, 2.501, -4.931], [-1.553, 0.602, -4.931], [-4.659, 2.501, -4.931], [-4.659, 0.602, -4.931], [-4.659, 0.014, -3.138], [-4.659, 3.089, -3.138], [-1.553, 0.014, -3.138], [-1.553, 3.089, -3.138], [0.0, 2.501, -2.242], [0.0, 0.602, -2.242], [-3.106, 2.501, -2.242], [-3.106, 0.602, -2.242], [-3.106, 0.014, -0.448], [-3.106, 3.089, -0.448], [0.0, 0.014, -0.448], [0.0, 3.089, -0.448], [-4.659, 2.501, 0.448], [-4.659, 0.602, 0.448], [-1.553, 2.501, 0.448], [-1.553, 0.602, 0.448], [-1.553, 0.014, 2.242], [-1.553, 3.089, 2.242], [-4.659, 0.014, 2.242], [-4.659, 3.089, 2.242], [-3.106, 2.501, 3.138], [-3.106, 0.602, 3.138], [0.0, 2.501, 3.138], [0.0, 0.602, 3.138], [0.0, 0.014, 4.931], [0.0, 3.089, 4.931], [-3.106, 0.014, 4.931], [-3.106, 3.089, 4.931], [-1.555, 2.5, 5.832], [-1.555, 0.601, 5.833], [-4.656, 2.499, 5.825], [-4.656, 0.602, 5.825], [-4.651, 4.986, 7.624], [-1.556, 4.988, 7.638], [-4.65, 3.089, 7.609], [-1.558, 3.087, 7.624], [-6.202, 2.495, 8.495], [-6.2, 0.603, 8.508], [-3.112, 2.498, 8.527], [-3.112, 0.6, 8.547], [-6.19, 3.108, 10.262], [0.006, 4.985, 10.31], [-3.121, 3.105, 10.324], [-3.106, 4.99, 10.371], [-1.532, 0.641, 11.119], [-1.534, 2.509, 11.151], [-4.672, 2.544, 11.233], [-4.674, 0.63, 11.242], [-1.226, 0.556, 12.978], [-4.954, 0.528, 13.282], [-1.253, 3.09, 13.364], [-5.03, 3.064, 13.558], [-2.985, 1.811, 14.357], [-2.98, 4.335, 14.374], [-0.288, 1.788, 15.023], [-0.286, 4.368, 15.048], [-4.537, 0.599, 15.931], [-4.459, 3.084, 15.977], [-1.939, 3.076, 16.402], [-2.032, 0.594, 16.438], [-6.138, 4.338, 17.455], [-6.139, 1.82, 17.447], [-3.597, 1.841, 17.984], [-3.598, 4.319, 17.981], [-1.529, 3.078, 18.911], [-1.556, 0.593, 18.959], [-5.232, 3.078, 19.43], [-5.26, 0.594, 19.503], [-3.178, 4.329, 20.435], [-3.177, 1.831, 20.437], [-0.653, 1.846, 20.993], [-0.656, 4.314, 20.991], [-4.796, 3.086, 21.9], [-4.806, 0.585, 21.98], [-2.279, 3.079, 22.49], [-2.303, 0.587, 22.473]]}}], "run_times": ["structure search with the learned potential PET-MAD, 3 runs (110 to 216 atoms): 502 to 1,122 s each on 16 vCPUs (AMD EPYC).", "r²SCAN relaxation in our DFT code, 3 runs (110 to 216 atoms): 180 to 554 s each on 16 vCPUs (AMD EPYC).", "r²SCAN single point in our DFT code (216 atoms): 2,077 s on 16 vCPUs (AMD EPYC).", "r²SCAN single point in our DFT code, 2 runs (110 to 164 atoms): 120 to 199 s each on 16 vCPUs (AMD EPYC)."]}